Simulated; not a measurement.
{"formula": "K5US5", "space_group": "C2/m", "property": "band gap", "method": {"name": "HSE06, without phonons or spin–orbit coupling", "program": "dft", "known_error": "We have no test on such magnets, and in our tests on four magnetic dioxides of actinides HSE06 missed the measured gap by 0.3 eV on average."}, "notes": ["Whether the gap is direct is judged in the zone of the magnetic cell, which is twice as large as the crystal's primitive cell and folds its bands.", "Spin–orbit coupling, which is left out, splits a partly filled f shell, and may change this gap markedly.", "The remaining notes are on the crystal's structure and ground state.", "A partly filled 5f shell has several states in r²SCAN, and a calculation can end in one that is up to 0.1 eV per atom above the lowest, with another gap and another ranking of the magnetic orders.", "The ground state's moments on uranium are the spins alone, without the orbital moments that spin–orbit coupling brings. The real moments on uranium, and their order, may be quite different, or they may vanish.", "r²SCAN puts the filled 5f levels of uranium too high and the empty ones too low, so the real gap may be much wider than r²SCAN's.", "r²SCAN+rVV10 can choose the wrong magnetic order, or give one to a crystal that really has none."], "values": {"band_gap_eV": 2.6, "gap_type": "indirect, but nearly direct", "least_direct_gap_eV": 2.61, "band_gap_with_spin_orbit_eV": null}, "structure": {"cell": {"a": 14.337, "b": 5.857, "c": 8.496, "beta": 109.28}, "sites": [["K", "2a", 0, 0, 0], ["K", "4i", 0.3031, 0, 0.1849], ["K", "4i", 0.3251, 0, 0.6546], ["U", "2c", 0, 0, 0.5], ["S", "2d", 0, 0.5, 0.5], ["S", "4i", 0.1324, 0, 0.3549], ["S", "4i", 0.14, 0, 0.7921]], "relaxed_in": "r²SCAN+rVV10", "starting_structure": "a calculated one from the Alexandria database"}, "ground_state": {"method": "r²SCAN+rVV10", "program": "dft", "energy_above_hull_meV_per_atom": 42, "band_gap_eV": 1.33, "band_gap_with_spin_orbit_eV": 1.06, "magnetic_order": "antiferromagnetic"}, "notes_on_the_results": {"notes": ["HSE06 with spin–orbit coupling isn't set up here for magnets. The change that the coupling makes in r²SCAN+rVV10 would leave a gap of 2.34 eV, but what it does to this partly filled shell there needn't hold in HSE06."]}, "run_times": {"this_property": ["HSE06 single point with band energies, 2 runs (22 atoms, 12 k-points, bands at 7 k-points, spin-polarised): 9.4 to 10 min each on 32 vCPUs (Intel Xeon).", "PBEsol+U single point, 2 runs (22 atoms, 8 k-points, spin-polarised): 43 to 53 s each on 4 vCPUs (Intel Xeon).", "PBEsol+U single point (22 atoms, 8 k-points, spin-polarised): 50 s on 16 vCPUs (Intel Xeon).", "PBEsol+U search for the lowest filling of the orbitals (22 atoms, 8 k-points, spin-polarised, light settings): 4.0 min on 4 vCPUs (Intel Xeon).", "Together these used 11 vCPU-hours."]}}